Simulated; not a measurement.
{"formula": "Li2HfZrIr2Ge2", "space_group": "P-4m2", "property": "relaxed structure and formation energy", "method": {"name": "r²SCAN", "program": "dft", "known_error": "On alloys and other crystals with few anions or none in our tests, it missed measured formation enthalpies by 0.05 eV per atom and volumes by 1.5% on average. Its competing phases and elements may have used any of our builds. Put on one zero, their energies agreed within 0.13 meV per atom in nine of ten, but about one magnetic run in fifty ended in another state."}, "notes": ["A learned potential took the relaxation's first steps, and DFT finished it. No distortion of lower symmetry was looked for, except any that an order of spins or orbitals brings, so the crystal may be unstable against one.", "The values with spin–orbit coupling rest on a further run, with no atom moved. All the others leave it out.", "The hull is built from a list of measured and predicted phases of these elements, in the same method. Most of those were relaxed by a learned potential and then loosely by DFT, which in a few left the potential's cell as it was.", "In our tests the cohesive energies of 22 transition metals missed by 0.4 eV per atom on average, and a compound carries its elements' errors in proportion.", "A label such as Ge1 counts that element's sites, in the structure's order.", "Our list of phases has no other structure of this formula, so none was compared.", "In an intermetallic compound, boride, carbide or silicide of a transition metal, the gap in r²SCAN can be too wide as well as too narrow."], "structure": {"cell": {"a": 4.409, "c": 6.238}, "sites": [["Li", "2g", 0, 0.5, 0.2486], ["Hf", "1a", 0, 0, 0], ["Zr", "1c", 0.5, 0.5, 0.5], ["Ir", "2g", 0, 0.5, 0.7525], ["Ge", "1b", 0.5, 0.5, 0], ["Ge", "1d", 0, 0, 0.5]], "relaxed_in": "r²SCAN", "before_relaxation": {"source": "a calculated one from the Open Quantum Materials Database", "space_group": "P-4m2", "cell": {"a": 4.432, "c": 6.269}, "sites": [["Li", "2g", 0, 0.5, 0.2499], ["Hf", "1a", 0, 0, 0], ["Zr", "1c", 0.5, 0.5, 0.5], ["Ir", "2g", 0, 0.5, 0.7525], ["Ge", "1b", 0.5, 0.5, 0], ["Ge", "1d", 0, 0, 0.5]]}}, "values": {"formation_energy_eV_per_atom": -0.816, "energy_above_hull_meV_per_atom": 0, "cohesive_energy_eV_per_atom": 5.47, "band_gap_eV": 1.67, "gap_is_direct": false, "least_direct_gap_eV": 2.11, "density_g_per_cm3": 11.14, "volume_Å3_per_atom": 15.16, "magnetic_order": "none", "formation_energy_with_spin_orbit_eV_per_atom": -0.812, "band_gap_with_spin_orbit_eV": 1.67, "least_direct_gap_with_spin_orbit_eV": 1.98, "dimensions_of_bonding": 3, "is_polar": false, "nearest_neighbours_Å": {"Hf–Ir": 2.69, "Ir–Ge": 2.69, "Li–Ge": 2.7, "Li–Hf": 2.7, "Li–Zr": 2.71}, "neighbours": {"Li": "2 Hf at 2.70 Å, 4 Ge (2 at 2.70 and 2 at 2.71 Å), 2 Zr at 2.71 Å and 6 Ir (1 at 3.09, 4 at 3.12 and 1 at 3.14 Å)", "Hf": "4 Ir at 2.69 Å, 4 Li at 2.70 Å and 6 Ge at 3.12 Å", "Zr": "4 Li at 2.71 Å, 4 Ir at 2.71 Å and 6 Ge at 3.12 Å", "Ir": "2 Hf at 2.69 Å, 4 Ge (2 at 2.69 and 2 at 2.71 Å), 2 Zr at 2.71 Å and 6 Li (1 at 3.09, 4 at 3.12 and 1 at 3.14 Å)", "Ge1": "4 Ir at 2.69 Å, 4 Li at 2.70 Å, 4 Hf at 3.12 Å and 2 Zr at 3.12 Å", "Ge2": "4 Li at 2.71 Å, 4 Ir at 2.71 Å, 4 Zr at 3.12 Å and 2 Hf at 3.12 Å"}, "lowest_mixture_of_other_formulas": [{"formula": "ZrIrGe", "space_group": "Pnma", "share_of_atoms": 0.375, "formation_energy_eV_per_atom": -0.968, "structure_is_from": "the Materials Project"}, {"formula": "LiHfIrGe", "space_group": "F-43m", "share_of_atoms": 0.318, "formation_energy_eV_per_atom": -0.8, "structure_is_from": "OQMD"}, {"formula": "Li15Ge4", "space_group": "I-43d", "share_of_atoms": 0.216, "formation_energy_eV_per_atom": -0.357, "structure_is_from": "the Materials Project"}, {"formula": "HfIr", "space_group": "Cmcm", "share_of_atoms": 0.091, "formation_energy_eV_per_atom": -1.053, "structure_is_by_analogy": true}], "energy_above_that_mixture_meV_per_atom": -26}, "notes_on_the_results": {"notes": ["The formation energy is relative to bcc Li, hcp Hf, ω-Zr (lower in r²SCAN than its usual form), fcc Ir and diamond Ge.", "No moments survive from a start with parallel spins.", "The band gap is indirect, from R to Γ. The least direct gap lies at Γ."]}, "run_times": {"relaxation_and_ground_state": ["The learned potential PET-MAD, first guess at the structure, which DFT may not use (8 atoms): 12 s on 4 vCPUs (AMD EPYC).", "r²SCAN single point, 3 runs (8 atoms): from 9 s (64 k-points) to 17 s (72 k-points, spin-polarised) on 4 vCPUs (Intel Xeon), summing to 41 s.", "r²SCAN relaxation (8 atoms, 72 k-points, 5 steps): 20 s on 4 vCPUs (Intel Xeon).", "r²SCAN single point with band energies, 2 runs (8 atoms, 72 k-points): 11 s (bands at 17 k-points) and 25 s (bands at 79 k-points) on 4 vCPUs (Intel Xeon).", "r²SCAN+SOC single point with band energies (8 atoms, 64 k-points, bands at 11 k-points): 29 s on 4 vCPUs (Intel Xeon).", "Together these used 9.2 vCPU-minutes."]}}